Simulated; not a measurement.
{"formula": "MnCoB2", "space_group": "Amm2", "property": "orbital make-up of the electronic states", "method": {"name": "r²SCAN, with Löwdin's projections of the states", "program": "our DFT code", "known_error": "In our tests on 61 crystals, our DFT code and VASP agreed within 0.05 eV on a centre and 1 point on a share nine times in ten, but another choice of orbitals often changes a share by 10 to 60% of itself, and typically moves a centre by 0.1 eV, or by 0.3 for an early metal's d and 0.7 for a metal's p."}, "notes": ["Our DFT code projects the states on free atoms' orbitals, made orthogonal by Löwdin's method, and our own script averages over energy, so counts and shares are approximate.", "A shell's centre is the mean energy of the middle 80% of its filled states, over all its element's atoms, and its marks are the means around their 10% and 90% points. Its count includes its share of the bonds, so a formally empty shell has one too.", "Energies are from the Fermi level, and states are counted down to −12 eV, or −17 for B 2p. A shell may have gaps between its marks, so its centre is a mean and needn't be a level. Weight in a distant band can pull a mark far out, and the centre too.", "Densities of states are of both spins, and are converged to about 5%, except beside narrow peaks and in dips. Those at the Fermi level are averaged over about 0.1 eV, so beside a steep edge they take in its tail.", "The rest of the states lies in shells that aren't named, such as most elements' outer s, or in no orbital, as between the atoms. Most metals' empty p shells aren't projected on, so their neighbours' counts and shares take in part of that weight.", "The remaining notes are on the crystal's structure and ground state.", "r²SCAN puts the magnetic metals Cr, Fe and Co too low in energy beside many of their compounds, so one that has been made can seem unstable, most of all where that element is among its competing phases.", "r²SCAN can give a metal moments that are too large, or that the real one lacks, and can choose the wrong order."], "values": {"filled_shells": {"Mn 3d": {"electrons_per_atom": 5.7, "centre_eV": -3.08, "lower_mark_eV": -6.0, "upper_mark_eV": -1.0}, "Co 3d": {"electrons_per_atom": 7.8, "centre_eV": -2.79, "lower_mark_eV": -5.3, "upper_mark_eV": -0.8}, "B 2p": {"electrons_per_atom": 2.7, "centre_eV": -5.54, "lower_mark_eV": -10.0, "upper_mark_eV": -2.2}}, "states_at_the_fermi_level_per_eV_per_atom": 0.4, "mean_states_per_eV_per_atom_in_ranges_from_the_fermi_level": {"−1.5 to 0 eV": 0.5, "−0.3 to 0 eV": 0.39, "0 to 0.3 eV": 0.47, "0 to 1.5 eV": 0.51}, "shares_at_the_fermi_level_percent": {"Co 3d": 45, "Mn 3d": 33, "B 2p": 18, "the rest": 4}, "states_at_the_fermi_level_per_eV_per_atom_of_its_element": {"Mn 3d": 0.53, "Co 3d": 0.72, "B 2p": 0.14}}, "structure": {"cell": {"a": 2.89, "b": 3.05, "c": 7.488}, "sites": [["Mn", "2a", 0, 0, 0], ["Co", "2b", 0.5, 0, 0.2896], ["B", "2a", 0, 0, 0.7131], ["B", "2b", 0.5, 0, 0.5789]], "relaxed_in": "r²SCAN", "starting_structure": "a calculated one from the Alexandria database"}, "ground_state": {"method": "r²SCAN", "program": "our DFT code", "energy_above_hull_meV_per_atom": 64, "magnetic_order": "ferromagnetic"}, "notes_on_the_results": {"notes": ["Within 1.5 eV of the Fermi level the density of states, per eV and atom and averaged over about 0.1 eV, is highest (0.83) at the lower end of that range. Within 1.5 eV of the Fermi level it is lowest (0.28) at −1.00 eV.", "The remaining notes are on the crystal's structure and ground state.", "Another structure of this formula, one from OQMD in space group Pmn2_1, lies 21 meV per atom below the crystal."]}, "run_times": {"this_property": ["Our DFT code, r²SCAN single point with density of states (4 atoms, 2,028 k-points, 23×23×23 k-mesh for the density of states, spin-polarised): 39 s on 16 vCPUs (AMD EPYC)."]}}